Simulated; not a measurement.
{"material": "amorphous Ta₀.₈Nd₀.₂O₂.₃ on GaN", "family": "amorphous insulators on GaN and silicon carbide", "design": {"channel": "GaN", "host": "Ta", "guest": "Nd", "share": 0.2, "nitrogen": 0}, "what": "one periodic stack of amorphous Ta₀.₈Nd₀.₂O₂.₃ and GaN(0001), with two interfaces", "formula": "Ga120Nd6Ta24H18N120O78", "method": "Quenched from the melt with the learned potential PET-MAD, and partly relaxed in r²SCAN (our DFT code) with the channel's inner planes held. The barriers use this stack's line-up, HSE06 edges for the channel, and dielectric-dependent PBE0 edges for the vibrating glass. The channel is two mirrored halves, whose backs are capped with hydrogen and face each other across a gap.", "check_against_measurements": {"summary": "Barriers for holes were compared with 18 photoemission values from three groups, mostly of simple oxides on GaN. A change of insulator within one group's values was 0.63 eV off, against 1.03 eV for predicting no change, but among the metal oxides alone it was hardly better than predicting no change. Barriers for electrons failed the same check (1.6 eV off, no better than no change), and oxynitrides, the interface's own dipole and the other properties are unchecked.", "properties": {"barrier for holes": {"bar": "missed, with an error in a change of 0.63 eV, where 0.5 was allowed and predicting no change gives 1.03", "least_change_taken_as_resolved": "0.65 eV"}}, "failed": {"barrier for electrons": "an error in a change of 1.63 eV, against a bar of 0.50 and 1.60 for predicting no change"}}, "known_limit": "Against 12 measured cases on GaN and SiC, ten of this method's conduction edges were within about 0.8 eV, as often high as low. MgO's was about 3 eV too low, and that of an oxide of Al and Ti 1.5 eV too high. So a change in the barrier for electrons between insulators was no better than predicting none. Where our DFT code holds a lanthanide's 4f shell in the core, it uses pslibrary's PAW files with an added f projector. That projector was set by agreement with VASP, so a repeat in VASP isn't wholly independent.", "caveats": ["The learned potential treated Nd as La. DFT has Nd with its 4f shell in the core, so the edges leave out any 4f levels.", "By our own rule, a cell is partly crystallised if its cations' strongest Bragg peak is over half a perfect crystal's. Glassy ones have 0.15 to 0.4 of it, and some lie between.", "The hybrid's gaps of these glasses can miss those of real films by about 2 eV either way. Silica's is 9.9 eV against a measured 8.9 (Afanas'ev and Stesmans, 2000), and MgO's barriers on GaN are 2.3 eV for holes and 0.1 for electrons, against a measured 1.2 and 2.8 (Supardan and colleagues, 2019)."], "against_photoemission": "This very pair wasn't compared. In the check's Ta₂O₅ on GaN, the insulator's conduction edge over the channel's valence edge is 0.78 eV above one group's measured value, and the barrier for holes is 0.44 eV above one group's measured value. This design may miss by another amount.", "quench_ps": 13.8, "partly_crystallised": false, "strongest_bragg_peak_of_the_cations": 0.272, "barriers_ev": {"electrons": 1.362, "holes": 1.12}, "r2scan_gap_at_one_k_point_ev": 2.431, "largest_force_left_ev_angstrom": 0.415, "structure_from_learned_potential": {"lattice_angstrom": [[9.567, 5.524, 0.0], [-9.567, 5.524, 0.0], [0.0, 0.0, 46.295]], "sites_fractional": [["Ga", 0.9971, 0.5032, 0.6069], ["Ga", 0.1678, 0.833, 0.6051], ["Ga", 0.0055, 0.0049, 0.6035], ["Ga", 0.166, 0.3359, 0.607], ["Ga", 0.3331, 0.6669, 0.6052], ["Ga", 0.3355, 0.1695, 0.6051], ["Ga", 0.5004, 0.5017, 0.6048], ["Ga", 0.6657, 0.832, 0.6065], ["Ga", 0.5005, 0.9987, 0.6053], ["Ga", 0.6697, 0.3356, 0.6055], ["Ga", 0.8313, 0.6664, 0.6071], ["Ga", 0.831, 0.1669, 0.6061], ["N", 0.165, 0.6662, 0.592], ["N", 0.3345, 0.0016, 0.5922], ["N", 0.1715, 0.1723, 0.5912], ["N", 0.3334, 0.5008, 0.5923], ["N", 0.5014, 0.8326, 0.5916], ["N", 0.5013, 0.3342, 0.592], ["N", 0.6666, 0.668, 0.5921], ["N", 0.8344, 0.0004, 0.5927], ["N", 0.6654, 0.167, 0.592], ["N", 0.8318, 0.5028, 0.5917], ["N", 0.0, 0.8326, 0.5926], ["N", 0.9965, 0.3354, 0.5929], ["Ga", 0.166, 0.6661, 0.5499], ["Ga", 0.3337, 0.0003, 0.5498], ["Ga", 0.1679, 0.1682, 0.5495], ["Ga", 0.3331, 0.4998, 0.5501], ["Ga", 0.5004, 0.833, 0.5498], ["Ga", 0.5004, 0.3333, 0.5498], ["Ga", 0.667, 0.6671, 0.55], ["Ga", 0.833, 1.0, 0.5501], ["Ga", 0.6666, 0.1669, 0.5499], ["Ga", 0.8333, 0.5006, 0.55], ["Ga", 0.9996, 0.8324, 0.5501], ["Ga", 0.9995, 0.3339, 0.5505], ["N", 0.0, 0.5, 0.5361], ["N", 0.1667, 0.8333, 0.5361], ["N", 0.0, 0.0, 0.5361], ["N", 0.1667, 0.3333, 0.5361], ["N", 0.3333, 0.6667, 0.5361], ["N", 0.3333, 0.1667, 0.5361], ["N", 0.5, 0.5, 0.5361], ["N", 0.6667, 0.8333, 0.5361], ["N", 0.5, 0.0, 0.5361], ["N", 0.6667, 0.3333, 0.5361], ["N", 0.8333, 0.6667, 0.5361], ["N", 0.8333, 0.1667, 0.5361], ["Ga", 0.0, 0.5, 0.4939], ["Ga", 0.1667, 0.8333, 0.4939], ["Ga", 0.0, 0.0, 0.4939], ["Ga", 0.1667, 0.3333, 0.4939], ["Ga", 0.3333, 0.6667, 0.4939], ["Ga", 0.3333, 0.1667, 0.4939], ["Ga", 0.5, 0.5, 0.4939], ["Ga", 0.6667, 0.8333, 0.4939], ["Ga", 0.5, 0.0, 0.4939], ["Ga", 0.6667, 0.3333, 0.4939], ["Ga", 0.8333, 0.6667, 0.4939], ["Ga", 0.8333, 0.1667, 0.4939], ["N", 0.1667, 0.6667, 0.48], ["N", 0.3333, 1.0, 0.48], ["N", 0.1667, 0.1667, 0.48], ["N", 0.3333, 0.5, 0.48], ["N", 0.5, 0.8333, 0.48], ["N", 0.5, 0.3333, 0.48], ["N", 0.6667, 0.6667, 0.48], ["N", 0.8333, 1.0, 0.48], ["N", 0.6667, 0.1667, 0.48], ["N", 0.8333, 0.5, 0.48], ["N", 0.0, 0.8333, 0.48], ["N", 1.0, 0.3333, 0.48], ["Ga", 0.1667, 0.6667, 0.4378], ["Ga", 0.3333, 1.0, 0.4378], ["Ga", 0.1667, 0.1667, 0.4378], ["Ga", 0.3333, 0.5, 0.4378], ["Ga", 0.5, 0.8333, 0.4378], ["Ga", 0.5, 0.3333, 0.4378], ["Ga", 0.6667, 0.6667, 0.4378], ["Ga", 0.8333, 1.0, 0.4378], ["Ga", 0.6667, 0.1667, 0.4378], ["Ga", 0.8333, 0.5, 0.4378], ["Ga", 0.0, 0.8333, 0.4378], ["Ga", 1.0, 0.3333, 0.4378], ["N", 0.0, 0.5, 0.4239], ["N", 0.1667, 0.8333, 0.4239], ["N", 0.0, 0.0, 0.4239], ["N", 0.1667, 0.3333, 0.4239], ["N", 0.3333, 0.6667, 0.4239], ["N", 0.3333, 0.1667, 0.4239], ["N", 0.5, 0.5, 0.4239], ["N", 0.6667, 0.8333, 0.4239], ["N", 0.5, 0.0, 0.4239], ["N", 0.6667, 0.3333, 0.4239], ["N", 0.8333, 0.6667, 0.4239], ["N", 0.8333, 0.1667, 0.4239], ["Ga", 0.0, 0.5, 0.3817], ["Ga", 0.1667, 0.8333, 0.3817], ["Ga", 0.0, 0.0, 0.3817], ["Ga", 0.1667, 0.3333, 0.3817], ["Ga", 0.3333, 0.6667, 0.3817], ["Ga", 0.3333, 0.1667, 0.3817], ["Ga", 0.5, 0.5, 0.3817], ["Ga", 0.6667, 0.8333, 0.3817], ["Ga", 0.5, 0.0, 0.3817], ["Ga", 0.6667, 0.3333, 0.3817], ["Ga", 0.8333, 0.6667, 0.3817], ["Ga", 0.8333, 0.1667, 0.3817], ["N", 0.1667, 0.6667, 0.3678], ["N", 0.3333, 1.0, 0.3678], ["N", 0.1667, 0.1667, 0.3678], ["N", 0.3333, 0.5, 0.3678], ["N", 0.5, 0.8333, 0.3678], ["N", 0.5, 0.3333, 0.3678], ["N", 0.6667, 0.6667, 0.3678], ["N", 0.8333, 1.0, 0.3678], ["N", 0.6667, 0.1667, 0.3678], ["N", 0.8333, 0.5, 0.3678], ["N", 0.0, 0.8333, 0.3678], ["N", 1.0, 0.3333, 0.3678], ["H", 0.3333, 1.0, 0.3458], ["H", 0.1667, 0.1667, 0.3458], ["H", 0.3333, 0.5, 0.3458], ["H", 0.5, 0.8333, 0.3458], ["H", 0.6667, 0.6667, 0.3458], ["H", 0.6667, 0.1667, 0.3458], ["H", 0.8333, 0.5, 0.3458], ["H", 0.0, 0.8333, 0.3458], ["H", 1.0, 0.3333, 0.3458], ["Ga", 0.9995, 0.4994, 0.0005], ["Ga", 0.1678, 0.834, 0.9999], ["Ga", 0.9965, 0.0001, 0.9983], ["Ga", 0.1657, 0.335, 0.999], ["Ga", 0.3317, 0.6641, 0.0017], ["Ga", 0.3322, 0.1659, 0.0004], ["Ga", 0.4973, 0.4998, 0.0006], ["Ga", 0.6678, 0.8369, 0.0024], ["Ga", 0.4982, 0.9996, 0.0018], ["Ga", 0.6658, 0.3357, 0.9999], ["Ga", 0.8324, 0.6677, 0.0006], ["Ga", 0.8333, 0.1702, 0.0018], ["N", 0.1653, 0.6662, 0.0135], ["N", 0.3324, 0.0001, 0.0149], ["N", 0.1644, 0.1657, 0.0125], ["N", 0.3327, 0.4994, 0.0146], ["N", 0.4985, 0.8331, 0.015], ["N", 0.4986, 0.3336, 0.0136], ["N", 0.6655, 0.6675, 0.0136], ["N", 0.834, 0.0029, 0.0148], ["N", 0.6644, 0.1683, 0.0136], ["N", 0.8334, 0.5011, 0.0144], ["N", 0.0003, 0.8354, 0.0128], ["N", 0.9993, 0.3352, 0.0145], ["Ga", 0.1663, 0.6667, 0.056], ["Ga", 0.3331, 0.0, 0.0565], ["Ga", 0.1661, 0.1665, 0.0553], ["Ga", 0.3331, 0.4995, 0.0563], ["Ga", 0.4998, 0.8333, 0.0567], ["Ga", 0.4999, 0.3332, 0.0559], ["Ga", 0.6665, 0.6664, 0.0562], ["Ga", 0.8343, 0.0007, 0.0565], ["Ga", 0.6665, 0.1672, 0.0562], ["Ga", 0.8336, 0.5, 0.0562], ["Ga", 0.0004, 0.8342, 0.0555], ["Ga", 0.0005, 0.334, 0.0563], ["N", 0.0, 0.5, 0.0699], ["N", 0.1667, 0.8333, 0.0699], ["N", 0.0, 0.0, 0.0699], ["N", 0.1667, 0.3333, 0.0699], ["N", 0.3333, 0.6667, 0.0699], ["N", 0.3333, 0.1667, 0.0699], ["N", 0.5, 0.5, 0.0699], ["N", 0.6667, 0.8333, 0.0699], ["N", 0.5, 0.0, 0.0699], ["N", 0.6667, 0.3333, 0.0699], ["N", 0.8333, 0.6667, 0.0699], ["N", 0.8333, 0.1667, 0.0699], ["Ga", 0.0, 0.5, 0.1122], ["Ga", 0.1667, 0.8333, 0.1122], ["Ga", 0.0, 0.0, 0.1122], ["Ga", 0.1667, 0.3333, 0.1122], ["Ga", 0.3333, 0.6667, 0.1122], ["Ga", 0.3333, 0.1667, 0.1122], ["Ga", 0.5, 0.5, 0.1122], ["Ga", 0.6667, 0.8333, 0.1122], ["Ga", 0.5, 0.0, 0.1122], ["Ga", 0.6667, 0.3333, 0.1122], ["Ga", 0.8333, 0.6667, 0.1122], ["Ga", 0.8333, 0.1667, 0.1122], ["N", 0.1667, 0.6667, 0.126], ["N", 0.3333, 1.0, 0.126], ["N", 0.1667, 0.1667, 0.126], ["N", 0.3333, 0.5, 0.126], ["N", 0.5, 0.8333, 0.126], ["N", 0.5, 0.3333, 0.126], ["N", 0.6667, 0.6667, 0.126], ["N", 0.8333, 1.0, 0.126], ["N", 0.6667, 0.1667, 0.126], ["N", 0.8333, 0.5, 0.126], ["N", 0.0, 0.8333, 0.126], ["N", 1.0, 0.3333, 0.126], ["Ga", 0.1667, 0.6667, 0.1683], ["Ga", 0.3333, 1.0, 0.1683], ["Ga", 0.1667, 0.1667, 0.1683], ["Ga", 0.3333, 0.5, 0.1683], ["Ga", 0.5, 0.8333, 0.1683], ["Ga", 0.5, 0.3333, 0.1683], ["Ga", 0.6667, 0.6667, 0.1683], ["Ga", 0.8333, 1.0, 0.1683], ["Ga", 0.6667, 0.1667, 0.1683], ["Ga", 0.8333, 0.5, 0.1683], ["Ga", 0.0, 0.8333, 0.1683], ["Ga", 1.0, 0.3333, 0.1683], ["N", 0.0, 0.5, 0.1821], ["N", 0.1667, 0.8333, 0.1821], ["N", 0.0, 0.0, 0.1821], ["N", 0.1667, 0.3333, 0.1821], ["N", 0.3333, 0.6667, 0.1821], ["N", 0.3333, 0.1667, 0.1821], ["N", 0.5, 0.5, 0.1821], ["N", 0.6667, 0.8333, 0.1821], ["N", 0.5, 0.0, 0.1821], ["N", 0.6667, 0.3333, 0.1821], ["N", 0.8333, 0.6667, 0.1821], ["N", 0.8333, 0.1667, 0.1821], ["Ga", 0.0, 0.5, 0.2244], ["Ga", 0.1667, 0.8333, 0.2244], ["Ga", 0.0, 0.0, 0.2244], ["Ga", 0.1667, 0.3333, 0.2244], ["Ga", 0.3333, 0.6667, 0.2244], ["Ga", 0.3333, 0.1667, 0.2244], ["Ga", 0.5, 0.5, 0.2244], ["Ga", 0.6667, 0.8333, 0.2244], ["Ga", 0.5, 0.0, 0.2244], ["Ga", 0.6667, 0.3333, 0.2244], ["Ga", 0.8333, 0.6667, 0.2244], ["Ga", 0.8333, 0.1667, 0.2244], ["N", 0.1667, 0.6667, 0.2382], ["N", 0.3333, 1.0, 0.2382], ["N", 0.1667, 0.1667, 0.2382], ["N", 0.3333, 0.5, 0.2382], ["N", 0.5, 0.8333, 0.2382], ["N", 0.5, 0.3333, 0.2382], ["N", 0.6667, 0.6667, 0.2382], ["N", 0.8333, 1.0, 0.2382], ["N", 0.6667, 0.1667, 0.2382], ["N", 0.8333, 0.5, 0.2382], ["N", 0.0, 0.8333, 0.2382], ["N", 1.0, 0.3333, 0.2382], ["H", 0.3333, 1.0, 0.2603], ["H", 0.1667, 0.1667, 0.2603], ["H", 0.3333, 0.5, 0.2603], ["H", 0.5, 0.8333, 0.2603], ["H", 0.6667, 0.6667, 0.2603], ["H", 0.6667, 0.1667, 0.2603], ["H", 0.8333, 0.5, 0.2603], ["H", 0.0, 0.8333, 0.2603], ["H", 1.0, 0.3333, 0.2603], ["O", 0.4842, 0.9795, 0.9611], ["Ta", 0.7973, 0.7956, 0.6745], ["O", 0.8833, 0.1108, 0.7606], ["Ta", 0.4888, 0.5107, 0.9215], ["O", 0.3181, 0.9802, 0.6923], ["O", 0.6694, 0.8919, 0.8599], ["O", 0.1454, 0.328, 0.6452], ["Ta", 0.5094, 0.3488, 0.6664], ["O", 0.3177, 0.6785, 0.6442], ["O", 0.1137, 0.7947, 0.8571], ["O", 0.6698, 0.3451, 0.6456], ["O", 0.648, 0.355, 0.8527], ["O", 0.3976, 0.3817, 0.7563], ["O", 0.6687, 0.8322, 0.6471], ["Ta", 0.1729, 0.0055, 0.6679], ["O", 0.9381, 0.6494, 0.9082], ["O", 0.3192, 0.3973, 0.9077], ["O", 0.8413, 0.3497, 0.7581], ["Ta", 0.6282, 0.1984, 0.8231], ["O", 0.0516, 0.0265, 0.6425], ["O", 0.894, 0.8798, 0.7546], ["O", 0.1599, 0.3573, 0.9612], ["O", 0.609, 0.1242, 0.8655], ["Ta", 0.0379, 0.8186, 0.8895], ["O", 0.402, 0.3371, 0.6985], ["O", 0.6885, 0.3635, 0.9604], ["Nd", 0.0763, 0.5287, 0.7356], ["O", 0.9875, 0.5073, 0.9594], ["O", 0.1664, 0.1168, 0.6981], ["O", 0.1907, 0.9595, 0.909], ["O", 0.6618, 0.4105, 0.6946], ["O", 0.6153, 0.629, 0.8495], ["O", 0.996, 0.8606, 0.6852], ["O", 0.4916, 0.497, 0.9605], ["O", 0.6169, 0.561, 0.7883], ["O", 0.9088, 0.8711, 0.8758], ["O", 0.9192, 0.3685, 0.6945], ["O", 0.5026, 0.9706, 0.6446], ["Nd", 0.2773, 0.4091, 0.7988], ["O", 0.9693, 0.5302, 0.645], ["O", 0.3293, 0.6909, 0.767], ["O", 0.9598, 0.1557, 0.9096], ["O", 0.4252, 0.3676, 0.8283], ["Nd", 0.1003, 0.3968, 0.9205], ["O", 0.0935, 0.4208, 0.7764], ["O", 0.0488, 0.1988, 0.8039], ["O", 0.1993, 0.8548, 0.9606], ["O", 0.5006, 0.0327, 0.807], ["Ta", 0.9792, 0.0186, 0.783], ["Ta", 0.6093, 0.4858, 0.8234], ["O", 0.8288, 0.6518, 0.9607], ["Ta", 0.7748, 0.8079, 0.8447], ["Ta", 0.8452, 0.0466, 0.938], ["O", 0.2332, 0.8033, 0.8087], ["Ta", 0.6567, 0.9956, 0.6707], ["O", 0.8, 0.2182, 0.8165], ["O", 0.64, 0.1203, 0.6972], ["O", 0.1971, 0.8604, 0.6456], ["O", 0.3551, 0.681, 0.9617], ["Ta", 0.2074, 0.655, 0.8486], ["O", 0.9549, 0.9906, 0.9591], ["O", 0.7963, 0.1377, 0.6458], ["Nd", 0.0486, 0.8437, 0.7342], ["O", 0.1502, 0.1149, 0.7563], ["O", 0.6346, 0.337, 0.7987], ["O", 0.4922, 0.1976, 0.7364], ["O", 0.3521, 0.1745, 0.6474], ["O", 0.3444, 0.1435, 0.9609], ["O", 0.8243, 0.9167, 0.8121], ["O", 0.4851, 0.1548, 0.9114], ["O", 0.1619, 0.5771, 0.8843], ["O", 0.5055, 0.4845, 0.6449], ["Ta", 0.9156, 0.2651, 0.7815], ["O", 0.923, 0.602, 0.708], ["O", 0.5167, 0.691, 0.9139], ["O", 0.4827, 0.8607, 0.6937], ["O", 0.3926, 0.829, 0.8565], ["O", 0.197, 0.689, 0.6985], ["Ta", 0.4779, 0.0378, 0.7225], ["O", 0.2878, 0.9133, 0.7488], ["Ta", 0.3159, 0.8011, 0.671], ["Ta", 0.263, 0.2648, 0.73], ["O", 0.0639, 0.9165, 0.8007], ["O", 0.1591, 0.3481, 0.7223], ["O", 0.9909, 0.6638, 0.771], ["O", 0.7038, 0.6821, 0.7026], ["O", 0.8102, 0.6734, 0.6466], ["Ta", 0.8518, 0.4735, 0.6779], ["O", 0.8379, 0.176, 0.9615], ["O", 0.8057, 0.3582, 0.9088], ["O", 0.407, 0.8775, 0.9116], ["O", 0.8465, 0.6833, 0.8278], ["O", 0.6673, 0.9718, 0.9141], ["Ta", 0.8399, 0.511, 0.9412], ["O", 0.6653, 0.8655, 0.9624], ["O", 0.8059, 0.9761, 0.6889], ["O", 0.2871, 0.5643, 0.8315], ["Nd", 0.6433, 0.4366, 0.7478], ["Ta", 0.0257, 0.7268, 0.8089], ["Ta", 0.5476, 0.9381, 0.8784], ["O", 0.0302, 0.5719, 0.8276], ["Ta", 0.3714, 0.8632, 0.778], ["O", 0.5404, 0.974, 0.7532], ["Ta", 0.3349, 0.002, 0.9386], ["Ta", 0.6332, 0.2993, 0.8929], ["O", 0.6221, 0.4576, 0.907], ["Ta", 0.4986, 0.8212, 0.9409], ["Nd", 0.0095, 0.22, 0.6798]]}, "structure_after_r2scan": {"lattice_angstrom": [[9.567, 5.524, 0.0], [-9.567, 5.524, 0.0], [0.0, 0.0, 46.295]], "sites_fractional": [["Ga", 0.9953, 0.501, 0.6067], ["Ga", 0.1655, 0.8303, 0.6049], ["Ga", 0.0024, 0.0016, 0.6037], ["Ga", 0.1632, 0.3329, 0.6073], ["Ga", 0.3307, 0.6642, 0.6055], ["Ga", 0.3336, 0.1664, 0.6053], ["Ga", 0.4985, 0.4992, 0.6052], ["Ga", 0.6635, 0.8293, 0.6069], ["Ga", 0.4979, 0.9958, 0.6056], ["Ga", 0.6679, 0.334, 0.6052], ["Ga", 0.8304, 0.6653, 0.6071], ["Ga", 0.8288, 0.1645, 0.6065], ["N", 0.1636, 0.6641, 0.5919], ["N", 0.3328, 0.9992, 0.5922], ["N", 0.1695, 0.1691, 0.5916], ["N", 0.3316, 0.4985, 0.5925], ["N", 0.4992, 0.8301, 0.5919], ["N", 0.4991, 0.3319, 0.5919], ["N", 0.6646, 0.6656, 0.5923], ["N", 0.8319, 0.9983, 0.5928], ["N", 0.6633, 0.1646, 0.5923], ["N", 0.8302, 0.5015, 0.5916], ["N", 0.9987, 0.8307, 0.5923], ["N", 0.994, 0.3328, 0.5929], ["Ga", 0.166, 0.6659, 0.55], ["Ga", 0.3336, 0.0002, 0.5499], ["Ga", 0.1677, 0.1679, 0.5498], ["Ga", 0.3329, 0.4996, 0.5503], ["Ga", 0.5002, 0.8326, 0.55], ["Ga", 0.5, 0.3332, 0.5499], ["Ga", 0.6668, 0.6668, 0.5502], ["Ga", 0.8326, 0.9998, 0.5502], ["Ga", 0.6664, 0.1665, 0.5501], ["Ga", 0.8332, 0.5007, 0.55], ["Ga", 0.9994, 0.8321, 0.55], ["Ga", 0.9991, 0.3335, 0.5506], ["N", 0.0, 0.5, 0.5361], ["N", 0.1667, 0.8333, 0.5361], ["N", 0.0, 0.0, 0.5361], ["N", 0.1667, 0.3333, 0.5361], ["N", 0.3333, 0.6667, 0.5361], ["N", 0.3333, 0.1667, 0.5361], ["N", 0.5, 0.5, 0.5361], ["N", 0.6667, 0.8333, 0.5361], ["N", 0.5, 0.0, 0.5361], ["N", 0.6667, 0.3333, 0.5361], ["N", 0.8333, 0.6667, 0.5361], ["N", 0.8333, 0.1667, 0.5361], ["Ga", 0.0, 0.5, 0.4939], ["Ga", 0.1667, 0.8333, 0.4939], ["Ga", 0.0, 0.0, 0.4939], ["Ga", 0.1667, 0.3333, 0.4939], ["Ga", 0.3333, 0.6667, 0.4939], ["Ga", 0.3333, 0.1667, 0.4939], ["Ga", 0.5, 0.5, 0.4939], ["Ga", 0.6667, 0.8333, 0.4939], ["Ga", 0.5, 0.0, 0.4939], ["Ga", 0.6667, 0.3333, 0.4939], ["Ga", 0.8333, 0.6667, 0.4939], ["Ga", 0.8333, 0.1667, 0.4939], ["N", 0.1667, 0.6667, 0.48], ["N", 0.3333, 1.0, 0.48], ["N", 0.1667, 0.1667, 0.48], ["N", 0.3333, 0.5, 0.48], ["N", 0.5, 0.8333, 0.48], ["N", 0.5, 0.3333, 0.48], ["N", 0.6667, 0.6667, 0.48], ["N", 0.8333, 1.0, 0.48], ["N", 0.6667, 0.1667, 0.48], ["N", 0.8333, 0.5, 0.48], ["N", 0.0, 0.8333, 0.48], ["N", 1.0, 0.3333, 0.48], ["Ga", 0.1667, 0.6667, 0.4378], ["Ga", 0.3333, 1.0, 0.4378], ["Ga", 0.1667, 0.1667, 0.4378], ["Ga", 0.3333, 0.5, 0.4378], ["Ga", 0.5, 0.8333, 0.4378], ["Ga", 0.5, 0.3333, 0.4378], ["Ga", 0.6667, 0.6667, 0.4378], ["Ga", 0.8333, 1.0, 0.4378], ["Ga", 0.6667, 0.1667, 0.4378], ["Ga", 0.8333, 0.5, 0.4378], ["Ga", 0.0, 0.8333, 0.4378], ["Ga", 1.0, 0.3333, 0.4378], ["N", 0.0, 0.5, 0.4239], ["N", 0.1667, 0.8333, 0.4239], ["N", 0.0, 0.0, 0.4239], ["N", 0.1667, 0.3333, 0.4239], ["N", 0.3333, 0.6667, 0.4239], ["N", 0.3333, 0.1667, 0.4239], ["N", 0.5, 0.5, 0.4239], ["N", 0.6667, 0.8333, 0.4239], ["N", 0.5, 0.0, 0.4239], ["N", 0.6667, 0.3333, 0.4239], ["N", 0.8333, 0.6667, 0.4239], ["N", 0.8333, 0.1667, 0.4239], ["Ga", 0.0, 0.5, 0.3817], ["Ga", 0.1667, 0.8333, 0.3817], ["Ga", 0.0, 0.0, 0.3817], ["Ga", 0.1667, 0.3333, 0.3817], ["Ga", 0.3333, 0.6667, 0.3817], ["Ga", 0.3333, 0.1667, 0.3817], ["Ga", 0.5, 0.5, 0.3817], ["Ga", 0.6667, 0.8333, 0.3817], ["Ga", 0.5, 0.0, 0.3817], ["Ga", 0.6667, 0.3333, 0.3817], ["Ga", 0.8333, 0.6667, 0.3817], ["Ga", 0.8333, 0.1667, 0.3817], ["N", 0.1667, 0.6667, 0.3678], ["N", 0.3333, 1.0, 0.3678], ["N", 0.1667, 0.1667, 0.3678], ["N", 0.3333, 0.5, 0.3678], ["N", 0.5, 0.8333, 0.3678], ["N", 0.5, 0.3333, 0.3678], ["N", 0.6667, 0.6667, 0.3678], ["N", 0.8333, 1.0, 0.3678], ["N", 0.6667, 0.1667, 0.3678], ["N", 0.8333, 0.5, 0.3678], ["N", 0.0, 0.8333, 0.3678], ["N", 1.0, 0.3333, 0.3678], ["H", 0.3333, 1.0, 0.3458], ["H", 0.1667, 0.1667, 0.3458], ["H", 0.3333, 0.5, 0.3458], ["H", 0.5, 0.8333, 0.3458], ["H", 0.6667, 0.6667, 0.3458], ["H", 0.6667, 0.1667, 0.3458], ["H", 0.8333, 0.5, 0.3458], ["H", 0.0, 0.8333, 0.3458], ["H", 1.0, 0.3333, 0.3458], ["Ga", 0.0015, 0.499, 0.0002], ["Ga", 0.1701, 0.8343, 0.9995], ["Ga", 0.998, 1.0, 0.9983], ["Ga", 0.1673, 0.3353, 0.999], ["Ga", 0.3336, 0.6642, 0.0013], ["Ga", 0.3342, 0.1656, 0.9999], ["Ga", 0.4983, 0.4992, 0.9998], ["Ga", 0.6687, 0.8368, 0.0021], ["Ga", 0.4998, 0.9992, 0.0013], ["Ga", 0.6676, 0.3359, 0.9995], ["Ga", 0.8341, 0.6672, 0.0002], ["Ga", 0.8346, 0.1696, 0.0013], ["N", 0.167, 0.6663, 0.0134], ["N", 0.3344, 0.0002, 0.0147], ["N", 0.1665, 0.1656, 0.0125], ["N", 0.335, 0.5, 0.0145], ["N", 0.5001, 0.8333, 0.0149], ["N", 0.5003, 0.3337, 0.0133], ["N", 0.6669, 0.6672, 0.0133], ["N", 0.8353, 0.0028, 0.0147], ["N", 0.6659, 0.1682, 0.0134], ["N", 0.8355, 0.5011, 0.0143], ["N", 0.0022, 0.8352, 0.0126], ["N", 0.0, 0.3347, 0.0145], ["Ga", 0.1665, 0.6666, 0.0559], ["Ga", 0.3333, 0.0001, 0.0563], ["Ga", 0.1664, 0.1665, 0.0551], ["Ga", 0.3335, 0.4997, 0.0561], ["Ga", 0.4998, 0.8334, 0.0566], ["Ga", 0.5, 0.3332, 0.0557], ["Ga", 0.6665, 0.6663, 0.0559], ["Ga", 0.8343, 0.0007, 0.0564], ["Ga", 0.6666, 0.1672, 0.0559], ["Ga", 0.8338, 0.5, 0.056], ["Ga", 0.0006, 0.8341, 0.0553], ["Ga", 0.0004, 0.3339, 0.0562], ["N", 0.0, 0.5, 0.0699], ["N", 0.1667, 0.8333, 0.0699], ["N", 0.0, 0.0, 0.0699], ["N", 0.1667, 0.3333, 0.0699], ["N", 0.3333, 0.6667, 0.0699], ["N", 0.3333, 0.1667, 0.0699], ["N", 0.5, 0.5, 0.0699], ["N", 0.6667, 0.8333, 0.0699], ["N", 0.5, 0.0, 0.0699], ["N", 0.6667, 0.3333, 0.0699], ["N", 0.8333, 0.6667, 0.0699], ["N", 0.8333, 0.1667, 0.0699], ["Ga", 0.0, 0.5, 0.1122], ["Ga", 0.1667, 0.8333, 0.1122], ["Ga", 0.0, 0.0, 0.1122], ["Ga", 0.1667, 0.3333, 0.1122], ["Ga", 0.3333, 0.6667, 0.1122], ["Ga", 0.3333, 0.1667, 0.1122], ["Ga", 0.5, 0.5, 0.1122], ["Ga", 0.6667, 0.8333, 0.1122], ["Ga", 0.5, 0.0, 0.1122], ["Ga", 0.6667, 0.3333, 0.1122], ["Ga", 0.8333, 0.6667, 0.1122], ["Ga", 0.8333, 0.1667, 0.1122], ["N", 0.1667, 0.6667, 0.126], ["N", 0.3333, 1.0, 0.126], ["N", 0.1667, 0.1667, 0.126], ["N", 0.3333, 0.5, 0.126], ["N", 0.5, 0.8333, 0.126], ["N", 0.5, 0.3333, 0.126], ["N", 0.6667, 0.6667, 0.126], ["N", 0.8333, 1.0, 0.126], ["N", 0.6667, 0.1667, 0.126], ["N", 0.8333, 0.5, 0.126], ["N", 0.0, 0.8333, 0.126], ["N", 1.0, 0.3333, 0.126], ["Ga", 0.1667, 0.6667, 0.1683], ["Ga", 0.3333, 1.0, 0.1683], ["Ga", 0.1667, 0.1667, 0.1683], ["Ga", 0.3333, 0.5, 0.1683], ["Ga", 0.5, 0.8333, 0.1683], ["Ga", 0.5, 0.3333, 0.1683], ["Ga", 0.6667, 0.6667, 0.1683], ["Ga", 0.8333, 1.0, 0.1683], ["Ga", 0.6667, 0.1667, 0.1683], ["Ga", 0.8333, 0.5, 0.1683], ["Ga", 0.0, 0.8333, 0.1683], ["Ga", 1.0, 0.3333, 0.1683], ["N", 0.0, 0.5, 0.1821], ["N", 0.1667, 0.8333, 0.1821], ["N", 0.0, 0.0, 0.1821], ["N", 0.1667, 0.3333, 0.1821], ["N", 0.3333, 0.6667, 0.1821], ["N", 0.3333, 0.1667, 0.1821], ["N", 0.5, 0.5, 0.1821], ["N", 0.6667, 0.8333, 0.1821], ["N", 0.5, 0.0, 0.1821], ["N", 0.6667, 0.3333, 0.1821], ["N", 0.8333, 0.6667, 0.1821], ["N", 0.8333, 0.1667, 0.1821], ["Ga", 0.0, 0.5, 0.2244], ["Ga", 0.1667, 0.8333, 0.2244], ["Ga", 0.0, 0.0, 0.2244], ["Ga", 0.1667, 0.3333, 0.2244], ["Ga", 0.3333, 0.6667, 0.2244], ["Ga", 0.3333, 0.1667, 0.2244], ["Ga", 0.5, 0.5, 0.2244], ["Ga", 0.6667, 0.8333, 0.2244], ["Ga", 0.5, 0.0, 0.2244], ["Ga", 0.6667, 0.3333, 0.2244], ["Ga", 0.8333, 0.6667, 0.2244], ["Ga", 0.8333, 0.1667, 0.2244], ["N", 0.1667, 0.6667, 0.2382], ["N", 0.3333, 1.0, 0.2382], ["N", 0.1667, 0.1667, 0.2382], ["N", 0.3333, 0.5, 0.2382], ["N", 0.5, 0.8333, 0.2382], ["N", 0.5, 0.3333, 0.2382], ["N", 0.6667, 0.6667, 0.2382], ["N", 0.8333, 1.0, 0.2382], ["N", 0.6667, 0.1667, 0.2382], ["N", 0.8333, 0.5, 0.2382], ["N", 0.0, 0.8333, 0.2382], ["N", 1.0, 0.3333, 0.2382], ["H", 0.3333, 1.0, 0.2603], ["H", 0.1667, 0.1667, 0.2603], ["H", 0.3333, 0.5, 0.2603], ["H", 0.5, 0.8333, 0.2603], ["H", 0.6667, 0.6667, 0.2603], ["H", 0.6667, 0.1667, 0.2603], ["H", 0.8333, 0.5, 0.2603], ["H", 0.0, 0.8333, 0.2603], ["H", 1.0, 0.3333, 0.2603], ["O", 0.489, 0.9796, 0.9608], ["Ta", 0.7925, 0.7908, 0.6754], ["O", 0.8799, 0.0818, 0.7619], ["Ta", 0.4829, 0.5035, 0.9208], ["O", 0.2938, 0.9605, 0.6943], ["O", 0.6797, 0.888, 0.8574], ["O", 0.1398, 0.3226, 0.6452], ["Ta", 0.5031, 0.3404, 0.6662], ["O", 0.3119, 0.6715, 0.6446], ["O", 0.1235, 0.7928, 0.8568], ["O", 0.666, 0.3422, 0.6453], ["O", 0.6471, 0.347, 0.8498], ["O", 0.3835, 0.3711, 0.7555], ["O", 0.6632, 0.8276, 0.6475], ["Ta", 0.1613, 0.994, 0.6683], ["O", 0.939, 0.6466, 0.908], ["O", 0.3097, 0.3946, 0.9081], ["O", 0.8505, 0.3134, 0.7555], ["Ta", 0.6446, 0.1981, 0.8217], ["O", 0.0361, 0.0113, 0.6429], ["O", 0.9042, 0.8587, 0.7521], ["O", 0.1631, 0.3594, 0.9616], ["O", 0.6201, 0.1218, 0.8646], ["Ta", 0.0443, 0.8146, 0.8889], ["O", 0.406, 0.3372, 0.6999], ["O", 0.6929, 0.3638, 0.9602], ["Nd", 0.0469, 0.4913, 0.7334], ["O", 0.9912, 0.5042, 0.9589], ["O", 0.1665, 0.1299, 0.693], ["O", 0.1935, 0.9575, 0.9091], ["O", 0.657, 0.3977, 0.6945], ["O", 0.6218, 0.6261, 0.8443], ["O", 0.9929, 0.8569, 0.6879], ["O", 0.4943, 0.4936, 0.9599], ["O", 0.6278, 0.5552, 0.7837], ["O", 0.9126, 0.8617, 0.8749], ["O", 0.9117, 0.3532, 0.6923], ["O", 0.4961, 0.9658, 0.6449], ["Nd", 0.3031, 0.452, 0.7956], ["O", 0.9642, 0.5244, 0.6447], ["O", 0.3928, 0.6926, 0.7773], ["O", 0.9625, 0.157, 0.9099], ["O", 0.4302, 0.3713, 0.8223], ["Nd", 0.0988, 0.3903, 0.9203], ["O", 0.1005, 0.4289, 0.7766], ["O", 0.0868, 0.2018, 0.7945], ["O", 0.2056, 0.8538, 0.9604], ["O", 0.5134, 0.0233, 0.8089], ["Ta", 0.9911, 0.0016, 0.7788], ["Ta", 0.615, 0.4791, 0.8192], ["O", 0.8343, 0.6508, 0.9606], ["Ta", 0.7874, 0.8018, 0.8424], ["Ta", 0.8477, 0.0437, 0.9379], ["O", 0.2416, 0.7848, 0.8081], ["Ta", 0.6491, 0.9902, 0.6708], ["O", 0.818, 0.2175, 0.8155], ["O", 0.6308, 0.1112, 0.6977], ["O", 0.1904, 0.8523, 0.6454], ["O", 0.3598, 0.6829, 0.9617], ["Ta", 0.2082, 0.6445, 0.8516], ["O", 0.9579, 0.9897, 0.9592], ["O", 0.792, 0.1325, 0.6463], ["Nd", 0.0655, 0.8194, 0.7336], ["O", 0.1558, 0.0789, 0.7494], ["O", 0.6413, 0.327, 0.7957], ["O", 0.4656, 0.1738, 0.7353], ["O", 0.3497, 0.1672, 0.6475], ["O", 0.3484, 0.1419, 0.9605], ["O", 0.8526, 0.9204, 0.8113], ["O", 0.4879, 0.155, 0.9106], ["O", 0.161, 0.5826, 0.8886], ["O", 0.5006, 0.4777, 0.6452], ["Ta", 0.9351, 0.2498, 0.7814], ["O", 0.9165, 0.5873, 0.7079], ["O", 0.5168, 0.686, 0.9137], ["O", 0.4713, 0.8546, 0.6944], ["O", 0.3999, 0.8156, 0.8568], ["O", 0.1858, 0.6731, 0.6989], ["Ta", 0.4699, 0.0187, 0.7237], ["O", 0.2967, 0.8712, 0.7491], ["Ta", 0.3025, 0.7888, 0.6716], ["Ta", 0.2527, 0.2499, 0.7287], ["O", 0.079, 0.9003, 0.7971], ["O", 0.1359, 0.3228, 0.7226], ["O", 0.0011, 0.6416, 0.7694], ["O", 0.6882, 0.6678, 0.7011], ["O", 0.8116, 0.6765, 0.6465], ["Ta", 0.8449, 0.4619, 0.6771], ["O", 0.8374, 0.1723, 0.9612], ["O", 0.8043, 0.3595, 0.908], ["O", 0.4175, 0.8828, 0.9109], ["O", 0.8571, 0.6779, 0.8253], ["O", 0.674, 0.9636, 0.9128], ["Ta", 0.845, 0.51, 0.9407], ["O", 0.6679, 0.8661, 0.9622], ["O", 0.7986, 0.97, 0.6893], ["O", 0.2727, 0.5339, 0.8382], ["Nd", 0.609, 0.4154, 0.7442], ["Ta", 0.0354, 0.7121, 0.8069], ["Ta", 0.56, 0.9336, 0.8766], ["O", 0.034, 0.5637, 0.8297], ["Ta", 0.3973, 0.8562, 0.7813], ["O", 0.554, 0.9821, 0.7546], ["Ta", 0.3394, 0.0011, 0.9379], ["Ta", 0.6329, 0.2959, 0.8909], ["O", 0.6112, 0.4499, 0.904], ["Ta", 0.5015, 0.8198, 0.94], ["Nd", 0.0007, 0.2049, 0.6791]]}, "definitions": "The barrier for holes is the channel's valence edge less the insulator's, and that for electrons is the insulator's conduction edge less the channel's. By our own rule, the glass's valence edge passes over one filled level for every 20 anions, which in oxides usually puts it 0.2 to 0.7 eV under the highest, and with nitrogen can put it further. Its conduction edge passes over up to as many empty levels that are spread over fewer than ten atoms.", "run_times": ["r²SCAN and HSE06 on the channel's crystal in our DFT code (4 atoms): 11 s on 16 vCPUs (Intel Xeon).", "melt, quench and vibrations of the glass with PET-MAD, 6 runs (99 atoms): 1,035 to 1,217 s each on 4 vCPUs (Intel Xeon).", "r²SCAN relaxation of the glass in our DFT code, 6 runs (99 atoms): 221 to 870 s each on 16 vCPUs (AMD EPYC, Intel Xeon).", "levels of the glass in our DFT code, once with HSE06 and twice with dielectric-dependent PBE0, 6 runs (99 atoms): 238 to 509 s each on 16 vCPUs (AMD EPYC, Intel Xeon).", "melt and quench of the insulator on the channel with PET-MAD, 10 runs (276 atoms): 773 to 1,729 s each on 16 vCPUs (AMD EPYC, Intel Xeon).", "r²SCAN relaxation of the stack in our DFT code, 10 runs (366 atoms): 447 to 1,585 s each on 16 vCPUs (AMD EPYC, Intel Xeon)."]}